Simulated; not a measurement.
{"formula": "Mg2Cr2O7", "space_group": "P-1", "property": "effective masses", "method": {"name": "r²SCAN+U without spin–orbit coupling or phonons, as the bare bands' conductivity masses, averaged over each edge's carriers at 300 K", "program": "The DFT code and BoltzTraP2 26.3.1"}, "notes": ["A carrier's mass is the harmonic mean over directions.", "The distance to the next band is the least at one k-point, among the states within 0.1 eV of the edge.", "A density-of-states mass is that of one band with both spins which would hold as many carriers.", "The moments are held in their order, which a real crystal may have lost at 300 K. Another order, even of nearly the same energy, can halve or double a heavy mass.", "Values are capped at 50 mₑ. A heavier mass is only rough, and the interpolation's noise can make it far too light.", "These masses can depend strongly on the U, and with the same U two codes differed by a quarter in one of our tests. Real carriers in such a crystal may hop as small polarons, which are left out.", "Coordinates of k are in the reciprocal axes of the conventional cell.", "The remaining notes are on the crystal's structure and ground state.", "r²SCAN+U can choose the wrong magnetic order, or give one to a crystal that really has none."], "caution": "Some of these results are doubtful; see the notes after them.", "values": {"electron_mass_mₑ": 4.8, "electron_masses_by_direction_mₑ": {"at 7° from b": 3.0, "at 7° from the normal to the bc plane": 5.2, "at 10° from c": 10}, "electron_density_of_states_mass_mₑ": 2.5, "effective_density_of_conduction_states_at_300_K_per_cm3": 9.8e+19, "conduction_bottom_at": "zone-boundary point k = (0, 0, 0.5)", "distance_to_the_next_conduction_band_of_its_spin_eV": 0.11, "distance_to_the_conduction_bottom_of_the_other_spin_eV": 0.16, "hole_mass_mₑ": 11, "hole_masses_by_direction_mₑ": {"at 7° from [110]": 4.9, "at 13° from [1−10]": 21, "at 4° from the normal to the ab plane": "over 50"}, "hole_density_of_states_mass_mₑ": 7.8, "effective_density_of_valence_states_at_300_K_per_cm3": 5.5e+20, "valence_top_at": "zone-boundary point k = (0, 0.5, 0)", "distance_to_the_next_valence_band_of_its_spin_eV": 0.05, "distance_to_the_valence_top_of_the_other_spin_eV": 1.54}, "structure": {"cell": {"a": 4.9, "b": 5.409, "c": 10.525, "alpha": 103.39, "beta": 101.01, "gamma": 97.87}, "sites": [["Mg", "2i", 0.0089, 0.2836, 0.0814], ["Mg", "2i", 0.0768, 0.2927, 0.588], ["Cr", "2i", 0.3403, 0.3202, 0.8789], ["Cr", "2i", 0.4654, 0.1408, 0.3544], ["O", "2i", 0.1149, 0.4623, 0.7774], ["O", "2i", 0.1725, 0.0724, 0.9269], ["O", "2i", 0.2089, 0.064, 0.4316], ["O", "2i", 0.2678, 0.6325, 0.5418], ["O", "2i", 0.2874, 0.5657, 0.0378], ["O", "2i", 0.3408, 0.2512, 0.2331], ["O", "2i", 0.4098, 0.1219, 0.7049]], "relaxed_in": "r²SCAN+U (U = 1 eV on Cr)", "starting_structure": "a guess, made by putting other elements into another crystal's structure, and relaxing or resizing it with learned potentials"}, "ground_state": {"method": "r²SCAN+U", "program": "dft", "energy_above_hull_meV_per_atom": 47, "magnetic_order": "ferromagnetic", "kind_of_order_is_decided_in_this_method": false}, "notes_on_the_results": {"notes": ["Holes, whose edge lies at the zone-boundary point k = (0, 0.5, 0): 4.92 mₑ at 7° from [110], 20.7 at 13° from [1−10] and 97 at 4° from the normal to the ab plane, with a harmonic mean of 11.5. Their density-of-states mass, that of one band with both spins which would hold as many carriers as all their valleys do, is 7.80 mₑ. At the edge's own wavevector, the next band of its spin lies 0.22 eV lower. Among the states within 0.1 eV of the edge, that vertical distance falls to about 0.05 eV. The other spin's edge lies about 1.54 eV lower.", "The gap of these bands, 0.41 eV, is well under HSE06's, 1.65, but HSE06 can overstate the gaps of such compounds, so either may be the nearer.", "The real crystal may be a metal, without these band edges.", "The remaining notes are on the crystal's structure and ground state.", "The magnetic order is undecided, since the lowest states are too close to rank with confidence.", "The gap depends on the order: in r²SCAN+U and on the same k-points, another state, with opposed spins and no net moment, has a gap that is 0.06 eV wider.", "In our tests on oxides of tetravalent or pentavalent Cr, so narrow a gap in r²SCAN with a U was typically a quarter of HSE06's. So it may be several times too narrow, though the only one that we could set against measurement was too wide."], "on_the_method": {"known_error": "We have no test on magnets or on bands as narrow as its electrons' and holes', whose masses depend strongly on the functional and the U, and whose real carriers often hop as small polarons."}}, "run_times": {"this_property": ["r²SCAN+U single point with band energies, 5 runs (22 atoms, 168 k-points, spin-polarised): from 24 s (bands at 1 k-point) to 74 s (bands at 320 k-points) on 16 vCPUs (AMD EPYC), summing to 4.2 min.", "BoltzTraP2, band interpolation and Boltzmann transport (22 atoms, 10 bands, 375 irreducible k-points): 6 s on 4 vCPUs (Intel Xeon).", "Together these used 68 vCPU-minutes."]}}